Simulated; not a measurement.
{"material": "HfO2 with Al on 12.5% of the cation sites and F on 6.25% of the anion sites, stress-free", "series": ["Fluorite oxides with 4 Al on cation sites and 4 F on anion sites, in a cell of 32 formula units, stress-free: the host changes", "HfO2 with n Al on cation sites and n F on anion sites, in a cell of 32 formula units, stress-free: the number n changes", "HfO2 with 4 X on cation sites and 4 F on anion sites, in a cell of 32 formula units, stress-free: the element X changes"], "method": "Plane-wave PAW DFT in our DFT code, with static nuclei, in a neutral periodic cell of 32 formula units, Hf28Al4O60F4. Structures were searched with the learned potential PET-MAD, which also proposed the steps, and relaxed on r²SCAN+rVV10's forces at the k-point (¼, ¼, ¼). Values in r²SCAN, PBEsol and LDA are each relaxed again in that functional, on its own lattice, and HSE06's are single points on the r²SCAN+rVV10 structures. Energies, gaps and charges are taken on four k-points that include Γ, after a search for lower electronic states, which also tries spin in the main method, and in the others if the gap is narrow. A gap is between the last filled and the first empty level there, a defect's included. The smooth cutoff is centred at 570 eV, or 510 eV in HSE06. The cell's edges are free and its angles held. The polar phase's long axis is a, its polar and spacer layers alternate along b, and its polar axis is c. Space groups are those of the pure oxides. The starting state was tested for a plateau by relaxing its atoms further, towards 0.001 eV/Å, and then its cell if they moved, and any fall of over 0.5 meV per formula unit was kept. The reversed states and any minimum on a route weren't tested so. The cations are in one fixed quasi-random arrangement. Coordinations are Hoppe's effective ones, with their weighted bond lengths. The dopants' and vacancies' sites aren't searched again in the reversed state, so it can differ in energy. Uniform reversal is a climbing elastic band on which the rows of anions along c are held in step, as is the ions' net shift along a and b. The atoms are otherwise free. A barrier is its top over the starting state. That top wasn't tested for a second unstable direction, so a lower way may lie beside it. The polarisation is half the charge that a reversal moves along c, by Berry phases. Those phases, and the images' and the reversed state's energies, are at (¼, ¼, ¼). The steepest slope is the field along c at which the band's own path would run downhill throughout. Nothing is relaxed in a field, so it only estimates the intrinsic coercive field. Real films switch by nuclei and moving walls, at lower fields. The free path holds no atoms, and its barrier depends on the cell's size. It was searched with PET-MAD, on which its way between the saddles rests. The other methods have only the saddle that is highest in the main one.", "known_errors": ["The checks against measurements give mean differences, for r²SCAN+rVV10 unless another method is named. Our marks were set beforehand. A value's is in brackets, and changes between compositions or stresses have to be within 50% of their size, with 80% going the right way.", "The polarisation by the tetragonal route, against spontaneous ones inferred from Y-doped HfO2 films: 12% off on 3 values (mark 20%). This met our marks.", "That polarisation, against √3 times the remanent one of (111) HfO2 films with Ce, Y or Zr: 2.1 times as large on 5 values (mark 20%); the changes are 46% off; 2 of 2 go the right way. This missed our marks. A remanent value counts only the part of a film that is polar and switches.", "The steepest slope of a uniform reversal's energy against its polarisation, on the route where it's least, against the coercive fields along c of (111) HfO2 films with Ce, Y or Zr: 7.7 times as large on 5 values (mark 50%). This missed our marks. Films switch by nuclei and moving walls.", "Barriers have no measured values. Other dopants weren't checked, nor the effects of vacancies or strain.", "VASP's r²SCAN+rVV10 differs by 4% on 22 barriers (of 74 meV per formula unit on average).", "In undoped crystals, on 24 barriers (of 106 meV per formula unit on average), the differences from the RPA are 5% for r²SCAN+rVV10, 7% for r²SCAN, 5% for PBEsol, 9% for LDA and 12% for HSE06.", "The free path is searched twice, the second time harder, and the lower sound one is kept. ", "Our DFT code warns that the Berry phases' mesh is coarse, but 2×2×4 k-points changed 15 polarisations by 0.3% at most.", "Another quasi-random arrangement of the dopants changed 48 uniform barriers by 11% on average, and 37 meV per formula unit at most."], "doubts": ["Some of these results are doubtful; see the notes after them."], "starting_state": {"r²SCAN+rVV10": {"a_b_c_A": [5.25, 4.968, 5.034], "volume_per_cation_site_A3": 32.83, "by_element": {"Al": {"coordination": 5.5, "bond_A": 1.932, "bader_charge_e": 2.6}, "Hf": {"coordination": 6.5, "bond_A": 2.114, "bader_charge_e": 2.73}, "O": {"coordination": 3.2, "bond_A": 2.086, "bader_charge_e": -1.39}, "F": {"coordination": 2.1, "bond_A": 2.116, "bader_charge_e": -0.83}}, "mean_anion_shifts_from_fluorite_A": {"tetragonal_along_a": 0.388, "polar_along_c": 0.233, "antipolar_along_c": 0.288}}, "gap_eV": {"r²SCAN+rVV10": 4.95, "HSE06": 6.12}}, "uniform_reversal": {"by the tetragonal structure": {"motion": "The threefold oxygens go back through their fluorite sites, and the same layers end polar.", "barrier_meV_per_formula_unit": {"r²SCAN+rVV10": 46.9, "r²SCAN": 42.4, "PBEsol": 44.8, "LDA": 48.1, "HSE06": 42.8}, "polarisation_uC_per_cm2": {"r²SCAN+rVV10": 40.1, "r²SCAN": 35.5, "PBEsol": 41.1, "LDA": 45.7}, "steepest_slope_as_a_field_there_and_back_MV_per_cm": {"r²SCAN+rVV10": [12.6, 12.8], "r²SCAN": [15.7, 14.2], "PBEsol": [11.9, 11.9], "LDA": [11.8, 10.1]}, "reversed_state's_energy_meV_per_formula_unit": {"r²SCAN+rVV10": 31.4, "PBEsol": 29.1, "LDA": 26.6}, "r²SCAN+rVV10": {"tetragonal_minimum": "a distorted one, in which only 32% of the Hf and Zr that could have eight bonds keep them", "anions'_mean_travel_against_the_cations_A": 0.459, "effective_charge_of_an_anion_over_that_travel_e": -1.79, "images": {"charge_switched_uC_per_cm2": [0.0, 7.9, 15.7, 21.7, 27.2, 32.0, 36.5, 41.7, 49.7, 59.8, 65.8, 72.7, 80.2], "energy_meV_per_formula_unit": [0.0, 10.1, 29.1, 38.9, 33.2, 20.9, 14.6, 24.1, 40.0, 47.1, 44.6, 36.5, 31.4], "largest_force_left_eV_per_A": 0.03}}, "top": {"r²SCAN+rVV10": {"a_b_c_A": [5.267, 5.012, 5.019], "volume_per_cation_site_A3": 33.12, "by_element": {"Al": {"coordination": 5.0, "bond_A": 1.902, "bader_charge_e": 2.6}, "Hf": {"coordination": 6.1, "bond_A": 2.101, "bader_charge_e": 2.73}, "O": {"coordination": 3.0, "bond_A": 2.07, "bader_charge_e": -1.39}, "F": {"coordination": 2.1, "bond_A": 2.08, "bader_charge_e": -0.84}}, "mean_anion_shifts_from_fluorite_A": {"tetragonal_along_a": 0.385, "polar_along_c": -0.114, "antipolar_along_c": -0.179}}, "gap_eV": {"r²SCAN+rVV10": 4.91, "HSE06": 6.08}}}, "with the layers changing roles": {"motion": "The spacer layers turn polar as the polar ones turn into spacers. Halfway is the Pbcn structure, or the tetragonal one where the antipolar shift vanishes.", "no_band_to_a_reversed_state": "In r²SCAN+rVV10 the reversed state relaxed to a structure nearer to the tetragonal phase. It ended 0.32 Å rms from the pure tetragonal phase, with 0 atoms over 0.7 Å from its sites, and 26% of the way to the polar phase."}, "across the cation planes": {"motion": "The threefold oxygens go on through a plane of cations, by the Pbcm structure. That moves charge the opposite way to the other two routes.", "barrier_meV_per_formula_unit": {"r²SCAN+rVV10": 155.3, "r²SCAN": 170.9, "PBEsol": 151.2, "LDA": 143.3, "HSE06": 185.2}, "polarisation_uC_per_cm2": {"r²SCAN+rVV10": 82.2, "r²SCAN": 84.3, "PBEsol": 80.8, "LDA": 79.5}, "steepest_slope_as_a_field_there_and_back_MV_per_cm": {"r²SCAN+rVV10": [15.8, 15.8], "r²SCAN": [16.7, 16.7], "PBEsol": [15.5, 14.8], "LDA": [15.8, 14.7]}, "reversed_state's_energy_meV_per_formula_unit": {"r²SCAN+rVV10": 10.6, "r²SCAN": 6.4, "PBEsol": 12.8, "LDA": 16.4}, "r²SCAN+rVV10": {"anions'_mean_travel_against_the_cations_A": 0.885, "effective_charge_of_an_anion_over_that_travel_e": -1.9, "images": {"charge_switched_uC_per_cm2": [0.0, 8.5, 20.8, 36.4, 55.8, 77.9, 92.8, 107.4, 121.3, 134.4, 146.6, 156.1, 164.4], "energy_meV_per_formula_unit": [0.0, 9.0, 47.6, 88.9, 135.7, 155.4, 146.5, 126.9, 102.7, 67.9, 34.1, 17.5, 10.6], "largest_force_left_eV_per_A": 0.06}}, "top": {"r²SCAN+rVV10": {"a_b_c_A": [5.205, 4.911, 4.989], "volume_per_cation_site_A3": 31.88, "by_element": {"Al": {"coordination": 5.4, "bond_A": 1.938, "bader_charge_e": 2.6}, "Hf": {"coordination": 6.3, "bond_A": 2.113, "bader_charge_e": 2.72}, "O": {"coordination": 3.1, "bond_A": 2.076, "bader_charge_e": -1.39}, "F": {"coordination": 1.9, "bond_A": 2.091, "bader_charge_e": -0.83}}, "mean_anion_shifts_from_fluorite_A": {"tetragonal_along_a": 0.362, "polar_along_c": 0.646, "antipolar_along_c": 0.644}}, "gap_eV": {"r²SCAN+rVV10": 4.6, "HSE06": 5.69}}}}, "easiest_uniform_route": {"r²SCAN+rVV10": "by the tetragonal structure", "r²SCAN": "by the tetragonal structure", "PBEsol": "by the tetragonal structure", "LDA": "by the tetragonal structure", "HSE06": "by the tetragonal structure"}, "lowest_free_path_found": {"search": "PET-MAD relaxed 8 paths, towards 2 reversed states. The one that was kept, by its r²SCAN+rVV10 top, began as the route by the tetragonal structure, taken as a moving front. It has 2 high summits in PET-MAD, of which r²SCAN+rVV10 refined 1.", "barrier_meV_per_formula_unit": {"r²SCAN+rVV10": 35.5, "r²SCAN": 32.6, "PBEsol": 33.5, "LDA": 38.6}, "r²SCAN+rVV10": {"barrier_eV_per_cell": 1.14, "barrier_over_the_lowest_uniform_one": 0.76, "rows_of_oxygen_at_the_top": {"under a fifth of the way": 0, "on their way": 1, "over four fifths of the way": 7}}, "top": {"r²SCAN+rVV10": {"a_b_c_A": [5.29, 4.988, 5.029], "volume_per_cation_site_A3": 33.18, "by_element": {"Al": {"coordination": 5.4, "bond_A": 1.913, "bader_charge_e": 2.6}, "Hf": {"coordination": 6.2, "bond_A": 2.105, "bader_charge_e": 2.73}, "O": {"coordination": 3.1, "bond_A": 2.075, "bader_charge_e": -1.39}, "F": {"coordination": 2.3, "bond_A": 2.12, "bader_charge_e": -0.83}}, "mean_anion_shifts_from_fluorite_A": {"tetragonal_along_a": 0.398, "polar_along_c": -0.156, "antipolar_along_c": -0.244}}, "gap_eV": {"r²SCAN+rVV10": 4.96, "HSE06": 6.13}}}, "changes": {"from": "HfO2, stress-free", "the barrier to uniform reversal by the tetragonal structure, in meV per formula unit": {"r²SCAN+rVV10": -38.7, "r²SCAN": -42.2, "PBEsol": -35.0, "LDA": -30.8, "HSE06": -37.4, "methods_agree_on_the_sign": "yes"}, "the barrier to uniform reversal across the cation planes, in meV per formula unit": {"r²SCAN+rVV10": -12.4, "r²SCAN": -11.1, "PBEsol": -19.3, "LDA": -22.9, "HSE06": -14.9, "methods_agree_on_the_sign": "yes"}, "the barrier on the lowest free path found, in meV per formula unit": {"methods_agree_on_the_sign": "yes", "note": "The two paths lead to different reversed states, by different routes, which the methods can rank differently."}, "the polarisation that reverses by the tetragonal structure, in μC/cm²": {"r²SCAN+rVV10": -13.8, "r²SCAN": -16.7, "PBEsol": -13.3, "LDA": -11.2, "methods_agree_on_the_sign": "yes"}, "the polarisation that reverses across the cation planes, in μC/cm²": {"r²SCAN+rVV10": 14.0, "r²SCAN": 15.0, "PBEsol": 13.1, "LDA": 12.1, "methods_agree_on_the_sign": "yes"}}, "r²SCAN+rVV10_structure_at_the_top_by_the_tetragonal_structure": {"cell_A": [[10.533, 0.0, 0.0], [0.0, 10.023, 0.0], [0.0, 0.0, 10.039]], "fractional_positions": {"Al": "0.9901 0.9882 0.0223; 0.2793 0.5036 0.2820; 0.4702 0.5096 0.5214; 0.5265 0.7279 0.7564", "Hf": "0.9840 0.0136 0.5313; 0.0099 0.2352 0.2624; 0.0093 0.2381 0.7880; 0.9835 0.4923 0.0247; 0.9964 0.5013 0.5152; 0.9972 0.7445 0.2619; 0.0095 0.7465 0.7866; 0.2831 0.0088 0.2569; 0.2394 0.0057 0.7852; 0.2517 0.2493 0.0279; 0.2288 0.2594 0.5246; 0.2613 0.4984 0.7828; 0.2334 0.7307 0.0416; 0.2319 0.7327 0.5341; 0.5040 0.9970 0.0143; 0.4860 0.0285 0.5141; 0.5024 0.2644 0.2761; 0.5066 0.2679 0.7523; 0.4832 0.5120 0.0286; 0.5104 0.7363 0.2898; 0.7674 0.9999 0.2688; 0.7582 0.0174 0.7799; 0.7235 0.2493 0.0113; 0.7389 0.2535 0.5180; 0.7635 0.4974 0.2723; 0.7626 0.5149 0.7637; 0.7255 0.7438 0.0229; 0.7533 0.7466 0.5177", "O": "0.1681 0.1332 0.1670; 0.0999 0.1309 0.4103; 0.1361 0.1193 0.6580; 0.0968 0.0940 0.9135; 0.0804 0.3466 0.1077; 0.1706 0.3974 0.3860; 0.0773 0.3560 0.6265; 0.1679 0.3434 0.8683; 0.1484 0.6114 0.1827; 0.0848 0.6606 0.4259; 0.1488 0.6109 0.6630; 0.0984 0.6117 0.9155; 0.0813 0.8622 0.1164; 0.0801 0.8643 0.6281; 0.1811 0.8367 0.8651; 0.4151 0.1266 0.1501; 0.3549 0.1463 0.3986; 0.3855 0.1367 0.6523; 0.3476 0.1042 0.9119; 0.3312 0.3909 0.1431; 0.4206 0.4102 0.3766; 0.3399 0.3947 0.6277; 0.4079 0.3748 0.8878; 0.3909 0.6346 0.1626; 0.3410 0.6347 0.4046; 0.4073 0.6398 0.6556; 0.3411 0.6154 0.9198; 0.3347 0.8952 0.0997; 0.4205 0.8969 0.3713; 0.6587 0.0945 0.1268; 0.6018 0.1186 0.3875; 0.6370 0.1239 0.6396; 0.5949 0.1283 0.8843; 0.5746 0.3497 0.1092; 0.6700 0.3477 0.3539; 0.5784 0.3841 0.6056; 0.6633 0.3680 0.8566; 0.6398 0.6032 0.1489; 0.5959 0.6096 0.4198; 0.6609 0.6584 0.6660; 0.5862 0.6268 0.8948; 0.5734 0.8433 0.1220; 0.6679 0.8553 0.3712; 0.6600 0.8771 0.8804; 0.9194 0.0971 0.1487; 0.8520 0.1371 0.3948; 0.8870 0.1495 0.6492; 0.8516 0.1498 0.8973; 0.8311 0.3746 0.1192; 0.9224 0.3918 0.3607; 0.8258 0.4115 0.6012; 0.9169 0.4026 0.8577; 0.8925 0.6162 0.1516; 0.8517 0.6300 0.3955; 0.9051 0.6417 0.6482; 0.8483 0.6420 0.9001; 0.8340 0.8605 0.1384; 0.9222 0.8916 0.3806; 0.8180 0.9077 0.6207; 0.9195 0.9036 0.8779", "F": "0.1778 0.8763 0.3744; 0.3179 0.9067 0.6074; 0.4298 0.8638 0.8371; 0.5549 0.8669 0.6228"}}, "notes_on_the_results": {"doubts": ["Of two searches for the stress-free polar phase, before any neutral vacancy was added, the less distorted cell was kept, which lay 10% of the way to another phase or variant. The other, at 33%, was 12 meV per formula unit lower in r²SCAN+rVV10.", "The structure found as the free path's top lies no higher than an end of its path in HSE06 (30.2 meV per formula unit), so it's no top there, and isn't given as a barrier."]}, "run_times": ["tighter r²SCAN+rVV10 relaxations of the phases in our DFT code, 15 runs (96 atoms): 62 to 189 s each on 8 vCPUs (AMD EPYC, Intel Xeon).", "one route's r²SCAN+rVV10 relaxations and elastic bands in our DFT code, with starts and steps from PET-MAD, 4 runs (96 atoms): 483 to 2,836 s each on 8 vCPUs (Intel Xeon).", "a search for paths with PET-MAD, and its r²SCAN+rVV10 saddles in our DFT code, 2 runs (96 atoms): 1,372 to 2,388 s each on 16 vCPUs (Intel Xeon).", "r²SCAN+rVV10 single points in our DFT code, with a search for lower electronic states and Bader charges (96 atoms): 1,831 s on 8 vCPUs (AMD EPYC).", "the phases, bands and saddle relaxed again in r²SCAN, in our DFT code, with steps from PET-MAD (96 atoms): 1,495 s on 8 vCPUs (Intel Xeon).", "tighter r²SCAN relaxations of the phases in our DFT code (96 atoms): 623 s on 8 vCPUs (Intel Xeon).", "r²SCAN single points in our DFT code, with a search for lower electronic states (96 atoms): 613 s on 8 vCPUs (AMD EPYC).", "the phases, bands and saddle relaxed again in PBEsol, in our DFT code, with steps from PET-MAD (96 atoms): 4,295 s on 8 vCPUs (Intel Xeon).", "tighter PBEsol relaxations of the phases in our DFT code (96 atoms): 377 s on 8 vCPUs (Intel Xeon).", "PBEsol single points in our DFT code, with a search for lower electronic states (96 atoms): 261 s on 8 vCPUs (Intel Xeon).", "the phases, bands and saddle relaxed again in LDA, in our DFT code, with steps from PET-MAD (96 atoms): 1,970 s on 8 vCPUs (Intel Xeon).", "tighter LDA relaxations of the phases in our DFT code (96 atoms): 213 s on 8 vCPUs (AMD EPYC).", "LDA single points in our DFT code, with a search for lower electronic states (96 atoms): 228 s on 8 vCPUs (Intel Xeon).", "HSE06 single points in our DFT code, with a search for lower electronic states (96 atoms): 4,750 s on 16 vCPUs (Intel Xeon).", "r²SCAN+rVV10 single points in our DFT code, with a search for lower electronic states and Berry phases (96 atoms): 2,585 s on 8 vCPUs (Intel Xeon).", "r²SCAN single points in our DFT code, with a search for lower electronic states and Berry phases (96 atoms): 3,350 s on 8 vCPUs (Intel Xeon).", "PBEsol single points in our DFT code, with a search for lower electronic states and Berry phases (96 atoms): 471 s on 8 vCPUs (Intel Xeon).", "LDA single points in our DFT code, with a search for lower electronic states and Berry phases (96 atoms): 333 s on 8 vCPUs (AMD EPYC).", "r²SCAN+rVV10 single points in our DFT code, with a search for lower electronic states, 2 runs (96 atoms): 233 to 371 s each on 8 vCPUs (AMD EPYC, Intel Xeon).", "HSE06 single points in our DFT code, with a search for lower electronic states (96 atoms): 14 s on one H100."]}